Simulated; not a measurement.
{"formula": "Sc2Rh5GaB2", "space_group": "P4/mbm", "property": "electric field gradients and quadrupole couplings", "method": {"name": "r²SCAN", "program": "dft", "known_error": "In our tests on 74 crystals, 83 quadrupole couplings of various elements lay typically 10% from the measured ones, and within 25% four times in five, though small ones can be far off."}, "notes": ["The gradients are for atoms at rest. Vzz is the tensor's principal value of largest size. A coupling is the size of eQVzz/h, for the isotope's tabulated quadrupole moment Q (Stone, IAEA, INDC(NDS)-0833, 2021). A site's number counts its element's sites in the structure's order."], "caution": "Some of these results are doubtful; see the notes after them.", "structure": {"cell": {"a": 9.256, "c": 3.06}, "sites": [["Sc", "4g", 0.1746, 0.6746, 0], ["Rh", "2c", 0, 0.5, 0.5], ["Rh", "8j", 0.0711, 0.2164, 0.5], ["Ga", "2a", 0, 0, 0], ["B", "4g", 0.3753, 0.8753, 0]], "relaxed_in": "r²SCAN", "starting_structure": "a measured one from the Crystallography Open Database"}, "values": {"sites": {"Sc": {"Vzz_1e21_V_per_m2": -1.95, "asymmetry": 0.3, "isotope": "45Sc", "quadrupole_coupling_size_MHz": 10.3, "highest_NQR_line_MHz": 2.2}, "Rh1": {"Vzz_1e21_V_per_m2": -8.54, "asymmetry": 0.19}, "Rh2": {"Vzz_1e21_V_per_m2": -3.8, "asymmetry": 0.88}, "Ga": {"Vzz_1e21_V_per_m2": 5.39, "asymmetry": 0.0, "Vzz_axis": "along c", "isotope": "69Ga", "quadrupole_coupling_size_MHz": 22.3, "highest_NQR_line_MHz": 11.1}, "B": {"Vzz_1e21_V_per_m2": -0.34, "asymmetry": 0.76, "isotope": "11B", "quadrupole_coupling_size_MHz": 0.335, "highest_NQR_line_MHz": 0.183}}}, "ground_state": {"method": "r²SCAN", "program": "dft", "energy_above_hull_meV_per_atom": 0, "magnetic_order": "none"}, "notes_on_the_results": {"notes": ["By Löwdin's projections, Ga's p orbital along the axis of Vzz holds 0.69 electrons, and the two across it 0.89 each on average. These counts move charge from anions to cations, so they compare only between sites with like neighbours, and to about 0.03 electron. In our tests such counts followed large changes of a gradient, but not always those of about 10%.", "At Sc, Rh1, Rh2 and B, a coarser mesh of k-points may change the gradient by up to a quarter, or by 0.04 × 10²¹ V/m² where it is small.", "Where the asymmetry is near 1, Vzz's sign and axis say little."]}, "run_times": {"this_property": ["r²SCAN single point with electric field gradients, 2 runs (20 atoms): 10 s (320 k-points) and 18 s (700 k-points) on 16 vCPUs (AMD EPYC).", "r²SCAN single point (20 atoms, 320 k-points): 17 s on 16 vCPUs (AMD EPYC).", "Together these used 12 vCPU-minutes."]}}